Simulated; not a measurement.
{"formula": "Ca4In5Ga2", "space_group": "P2/m", "property": "relaxed structure and formation energy", "method": {"name": "r²SCAN", "program": "dft", "known_error": "On alloys and other crystals with few anions or none in our tests, it missed measured formation enthalpies by 0.05 eV per atom and volumes by 1.5% on average. Its competing phases and elements may have used any of our builds. Put on one zero, their energies agreed within 0.13 meV per atom in nine of ten, but about one magnetic run in fifty ended in another state."}, "notes": ["A learned potential took the relaxation's first steps, and DFT finished it. No distortion of lower symmetry was looked for, except any that an order of spins or orbitals brings, so the crystal may be unstable against one.", "The hull is built from a list of measured and predicted phases of these elements, in the same method. Most of those were relaxed by a learned potential and then loosely by DFT, which in a few left the potential's cell as it was.", "The states at the Fermi level are averaged over about 0.1 eV.", "A label such as Ca1 counts that element's sites, in the structure's order.", "The formation energy is relative to fcc Ca, tetragonal In and α-Ga.", "Our list of phases has no other structure of this formula, so none was compared."], "structure": {"cell": {"a": 7.912, "b": 3.712, "c": 9.796, "beta": 94.91}, "sites": [["Ca", "2m", 0.2384, 0, 0.5608], ["Ca", "2m", 0.3268, 0, 0.1278], ["In", "1b", 0, 0.5, 0], ["In", "2n", 0.0599, 0.5, 0.303], ["In", "2n", 0.3261, 0.5, 0.8433], ["Ga", "2n", 0.4418, 0.5, 0.3728]], "relaxed_in": "r²SCAN", "before_relaxation": {"source": "a calculated one from the Alexandria database", "space_group": "P2/m", "cell": {"a": 8.001, "b": 3.638, "c": 10.038, "beta": 94.85}, "sites": [["Ca", "2m", 0.236, 0, 0.5597], ["Ca", "2m", 0.3273, 0, 0.1265], ["In", "1b", 0, 0.5, 0], ["In", "2n", 0.0602, 0.5, 0.3027], ["In", "2n", 0.32, 0.5, 0.8422], ["Ga", "2n", 0.4413, 0.5, 0.3722]]}}, "values": {"formation_energy_eV_per_atom": -0.466, "energy_above_hull_meV_per_atom": 128, "cohesive_energy_eV_per_atom": 2.83, "band_gap_eV": 0.0, "states_at_fermi_level_per_eV_per_atom": 0.49, "unenhanced_sommerfeld_coefficient_mJ_per_K2_per_mol_of_atoms": 1.15, "density_g_per_cm3": 5.06, "volume_Å3_per_atom": 26.06, "magnetic_order": "none", "dimensions_of_bonding": 3, "is_polar": false, "nearest_neighbours_Å": {"Ga–Ga": 2.58, "In–Ga": 2.92, "In–In": 2.97, "Ca–Ga": 3.11}, "neighbours": {"Ca1": "4 Ga (2 at 3.15 and 2 at 3.16 Å), 6 In (2 at 3.35, 2 at 3.36 and 2 at 3.37 Å) and 3 Ca (2 at 3.71 and 1 at 3.86 Å)", "Ca2": "2 Ga at 3.11 Å, 8 In at 3.31 to 3.39 Å and 3 Ca (2 at 3.71 and 1 at 3.87 Å)", "In1": "6 In (2 at 2.97, 2 at 3.11 and 2 at 3.71 Å) and 4 Ca at 3.34 Å", "In2": "4 In (1 at 2.97, 1 at 3.26 and 2 at 3.71 Å), 1 Ga at 3.04 Å and 6 Ca (2 at 3.35, 2 at 3.37 and 2 at 3.39 Å)", "In3": "1 Ga at 2.92 Å, 4 In (1 at 3.11, 1 at 3.26 and 2 at 3.71 Å) and 6 Ca (2 at 3.31, 2 at 3.35 and 2 at 3.36 Å)", "Ga": "1 Ga at 2.58 Å, 2 In at 2.92 and 3.04 Å and 6 Ca (2 at 3.11, 2 at 3.15 and 2 at 3.16 Å)"}, "lowest_mixture_of_other_formulas": [{"formula": "CaIn2", "space_group": "P6_3/mmc", "share_of_atoms": 0.545, "formation_energy_eV_per_atom": -0.594, "structure_is_from": "the Materials Project"}, {"formula": "CaGa2", "space_group": "P6_3/mmc", "share_of_atoms": 0.273, "formation_energy_eV_per_atom": -0.601, "structure_is_from": "the Materials Project"}, {"formula": "CaIn", "space_group": "I4/mmm", "share_of_atoms": 0.182, "formation_energy_eV_per_atom": -0.586, "structure_is_from": "the Materials Project"}], "energy_above_that_mixture_meV_per_atom": 128}, "notes_on_the_results": {"notes": ["No lower state came from starting with parallel or opposed spins."]}, "run_times": {"relaxation_and_ground_state": ["The learned potential PET-MAD, first guess at the structure, which DFT may not use (11 atoms): 16 s on 4 vCPUs (AMD EPYC).", "r²SCAN single point, 4 runs (11 atoms): from 21 s (120 k-points, light settings) to 53 s (36 k-points, spin-polarised) on 4 vCPUs (Intel Xeon), summing to 2.3 min.", "r²SCAN single point, 9 runs: from 6 s (11 atoms, 120 k-points, spin-polarised, light settings) to 33 s (22 atoms, 60 k-points, spin-polarised, light settings) on 16 vCPUs, summing to 2.5 min.", "r²SCAN relaxation, 2 runs (11 atoms): 20 s (120 k-points, 6 steps) and 43 s (320 k-points, 5 steps) on 16 vCPUs (Intel Xeon).", "r²SCAN single point with band energies (11 atoms, 160 k-points, bands at 226 k-points): 13 s on 16 vCPUs (AMD EPYC).", "Together these used 71 vCPU-minutes."]}}